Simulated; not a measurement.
{"formula": "Ti5MnRu4", "space_group": "P4/mmm", "property": "orbital make-up of the electronic states", "method": {"name": "r²SCAN, with Löwdin's projections of the states", "program": "our DFT code", "known_error": "In our tests on 61 crystals, our DFT code and VASP agreed within 0.05 eV on a centre and 1 point on a share nine times in ten, but another choice of orbitals often changes a share by 10 to 60% of itself, and typically moves a centre by 0.1 eV, or by 0.3 for an early metal's d and 0.7 for a metal's p."}, "notes": ["Our DFT code projects the states on free atoms' orbitals, made orthogonal by Löwdin's method, and our own script averages over energy, so counts and shares are approximate.", "A shell's centre is the mean energy of the middle 80% of its filled states, over all its element's atoms, and its marks are the means around their 10% and 90% points. Its count includes its share of the bonds, so a formally empty shell has one too.", "Energies are from the Fermi level, and states are counted down to −12 eV, or −17 for Ti 3d. A shell may have gaps between its marks, so its centre is a mean and needn't be a level. Weight in a distant band can pull a mark far out, and the centre too.", "Densities of states are of both spins, and are converged to about 5%, except beside narrow peaks and in dips. Those at the Fermi level are averaged over about 0.1 eV, so beside a steep edge they take in its tail.", "The rest of the states lies in shells that aren't named, such as most elements' outer s, or in no orbital, as between the atoms. Most metals' empty p shells aren't projected on, so their neighbours' counts and shares take in part of that weight.", "The remaining notes are on the crystal's structure and ground state.", "r²SCAN can give a metal moments that are too large, or that the real one lacks, and can choose the wrong order."], "caution": "The crystal's structure or ground state is in some doubt; see the notes after the results.", "values": {"filled_shells": {"Ti 3d": {"electrons_per_atom": 2.8, "centre_eV": -2.43, "lower_mark_eV": -4.3, "upper_mark_eV": -0.7}, "Mn 3d": {"electrons_per_atom": 5.9, "centre_eV": -1.78, "lower_mark_eV": -3.1, "upper_mark_eV": -0.6}, "Ru 4d": {"electrons_per_atom": 7.4, "centre_eV": -2.91, "lower_mark_eV": -4.4, "upper_mark_eV": -1.4}}, "states_at_the_fermi_level_per_eV_per_atom": 0.33, "mean_states_per_eV_per_atom_in_ranges_from_the_fermi_level": {"−1.5 to 0 eV": 0.76, "−0.3 to 0 eV": 0.35, "0 to 0.3 eV": 0.32, "0 to 1.5 eV": 0.99}, "shares_at_the_fermi_level_percent": {"Ti 3d": 38, "Mn 3d": 25, "Ru 4d": 17, "the rest": 20}, "states_at_the_fermi_level_per_eV_per_atom_of_its_element": {"Ti 3d": 0.25, "Mn 3d": 0.82, "Ru 4d": 0.14}}, "structure": {"cell": {"a": 3.053, "c": 15.287}, "sites": [["Ti", "1a", 0, 0, 0], ["Ti", "2g", 0, 0, 0.2018], ["Ti", "2g", 0, 0, 0.4027], ["Mn", "1d", 0.5, 0.5, 0.5], ["Ru", "2h", 0.5, 0.5, 0.1004], ["Ru", "2h", 0.5, 0.5, 0.3012]], "relaxed_in": "r²SCAN", "starting_structure": "a calculated one from the Open Quantum Materials Database"}, "ground_state": {"method": "r²SCAN", "program": "our DFT code", "energy_above_hull_meV_per_atom": 5, "magnetic_order": "ferromagnetic", "kind_of_order_is_decided_in_this_method": false}, "notes_on_the_results": {"notes": ["Within 1.5 eV of the Fermi level the density of states, per eV and atom and averaged over about 0.1 eV, is highest (2.21) at +1.25 eV. Within 1.5 eV of the Fermi level it is lowest (0.33) at +0.50 eV.", "The remaining notes are on the crystal's structure and ground state.", "The magnetic order is undecided, since the lowest states are too close to rank with confidence."]}, "run_times": {"this_property": ["Our DFT code, r²SCAN single point with density of states, 2 runs (10 atoms, 2,205-point k-mesh for the density of states, spin-polarised): 41 s (432 k-points) and 82 s (1,296 k-points) on 16 vCPUs (AMD EPYC)."]}}